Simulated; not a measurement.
{"formula": "Sr8V6O19", "space_group": "C2", "property": "refractive index and optical absorption", "method": {"name": "r²SCAN+U by independent particles, moved to HSE06's gap, without excitons, local fields, phonons or spin–orbit coupling", "program": "dft", "known_error": "We have no test on magnets, and in our tests on 54 other crystals with direct gaps over 1.2 eV, it missed the refractive index measured below the gap by 3% on average."}, "notes": ["HSE06 can hold up moments and open a false gap in a compound that is really a metal, as many with one d electron or a mixed valence are.", "The onsets share the error of HSE06's gap. In our tests on seven magnetic oxides of Ti or V, HSE06's gap was 0.9 to 2.2 eV wider than the measured one.", "Coordinates of k are in the reciprocal axes of the conventional cell.", "The remaining notes are on the crystal's structure and ground state.", "In our tests on oxides, the gap in r²SCAN with a U missed measured ones by 0.5 eV on average, and was about as often too wide as too narrow.", "r²SCAN+U can choose the wrong magnetic order, or give one to a crystal that really has none.", "With a U, an order of the d orbitals can distort a crystal far more than it really does."], "caution": "Some of these results are doubtful; see the notes after them.", "structure": {"cell": {"a": 5.508, "b": 27.865, "c": 5.508, "beta": 90.47}, "sites": [["Sr", "2a", 0, 0, 0], ["Sr", "2a", 0, 0.1324, 0], ["Sr", "2a", 0, 0.7281, 0], ["Sr", "2a", 0, 0.8626, 0], ["Sr", "2b", 0, 0.229, 0.5], ["Sr", "2b", 0, 0.3627, 0.5], ["Sr", "2b", 0, 0.4995, 0.5], ["Sr", "2b", 0, 0.6303, 0.5], ["V", "2a", 0, 0.2924, 0], ["V", "2a", 0, 0.4273, 0], ["V", "2a", 0, 0.57, 0], ["V", "2b", 0, 0.0729, 0.5], ["V", "2b", 0, 0.7849, 0.5], ["V", "2b", 0, 0.9385, 0.5], ["O", "2a", 0, 0.2222, 0], ["O", "2a", 0, 0.3623, 0], ["O", "2a", 0, 0.4928, 0], ["O", "2a", 0, 0.64, 0], ["O", "2b", 0, 0.1413, 0.5], ["O", "2b", 0, 0.7193, 0.5], ["O", "2b", 0, 0.9994, 0.5], ["O", "4c", 0.2314, 0.7977, 0.7304], ["O", "4c", 0.2394, 0.5674, 0.2387], ["O", "4c", 0.2404, 0.9246, 0.7403], ["O", "4c", 0.2405, 0.9245, 0.2597], ["O", "4c", 0.247, 0.7938, 0.2519], ["O", "4c", 0.2483, 0.0669, 0.2524]], "relaxed_in": "r²SCAN+U (U = 1 eV on V)", "starting_structure": "a calculated one from the Materials Project"}, "values": {"refractive_index_at_long_wavelengths": 2.34, "electronic_permittivity": 5.5, "refractive_index_at_589_nm": 2.82, "refractive_index_at_589_nm_by_polarisation": {"at 45° from a": 2.16, "at 45° from c": 2.85, "along b": 3.45}, "birefringence_at_long_wavelengths": 0.095, "birefringence_at_589_nm": 1.292, "abbe_number": null, "onset_of_direct_absorption_at_1_per_μm_eV": 1.87, "onset_above_band_gap_eV": 0.6, "onset_of_direct_absorption_at_10_per_μm_eV": 1.92, "direct_absorption_at_589_nm_per_μm": 18, "efficiency_of_an_ideal_solar_cell_0.5_μm_thick_by_direct_absorption_percent": 15.8}, "ground_state": {"method": "r²SCAN+U", "program": "dft", "energy_above_hull_meV_per_atom": 6, "magnetic_order": "ferrimagnetic"}, "notes_on_the_results": {"notes": ["Every transition is moved up by 1.04 eV, which makes the least direct gap 1.72 eV, as in HSE06. The band gap in HSE06 is 1.27 eV, and without phonons nothing is absorbed between the two.", "The transition across r²SCAN+U's least direct gap, at a point near k = (0.37, 0.97, 0.36), is forbidden or nearly so: its Kane energy 2|p|²/m is under 0.01 eV. No transition at that point up to 3.0 eV higher has a mean Kane energy of 1 eV.", "Some polarisation reaches 1 per μm at 1.86 eV, and at 2.07 eV all of them do, a spread of 0.20 eV. The first polarisation lies at 44° from a and the last along b, 90° apart.", "Up to 9 eV, the mean ε₂, smoothed, has peaks of 6.1 at 2.2 eV, 3.9 at 6.1 eV and 4.0 at 8.7 eV.", "Light of 589 nm lies above the direct gap, so the index there is the real part of a complex one, which we haven't tested and which can change fast with the wavelength. The mean index doesn't rise from 656 nm to 486, where it is 3.37 and 1.87, so it has no Abbe number.", "The mean indices, the absorption, its onsets and the efficiency are from n and k averaged over the three principal polarisations, whose permittivities are the eigenvalues of the complex tensor. The electronic permittivity is the mean of those eigenvalues in the static limit, and so needn't be the mean index squared. At 589 nm the three polarisations have indices of 2.16, 2.85 and 3.45, and coefficients 4πk/λ of 39, 11 and 4.1 per μm. The onsets that are given for single polarisations are for linear ones, which needn't be these. Where the polarisations differ much, a real film or powder can be far from their mean, depending on its grains' size and orientation.", "Sunlight (AM1.5G) offers 36.7 mA/cm² above the band gap of 1.27 eV, of which a film 500 nm thick on a mirror, with no reflection at its front, absorbs 17.9 by direct transitions. With only the radiative loss of a perfect absorber with that gap, a film's efficiency would be 15.8%. That is as uncertain as the absorption near the edge.", "The shift exceeds the gap that it corrects, so the strength of the absorption near the edge is uncertain. Where that absorption is strong, the index is uncertain too, even at long wavelengths. In a magnet one shift for all transitions is crude, and those within an ion's own shell, which colour many such crystals, are missing.", "The remaining notes are on the crystal's structure and ground state.", "The crystal's relaxation began in space group Amm2 with 33 atoms in the primitive cell, and didn't keep that symmetry."]}, "run_times": {"this_property": ["HSE06 single point with band energies (33 atoms, 24 k-points, bands at 6 k-points, spin-polarised): 1.8 min on 32 vCPUs (AMD EPYC).", "r²SCAN+U single point with independent-particle optics, 2 runs (33 atoms, 112 k-points, spin-polarised): 6.0 min (1 k-point for the optics, 112 empty bands) and 1.9 h (164 empty bands) on 16 vCPUs (AMD EPYC).", "Together these used 33 vCPU-hours."]}}